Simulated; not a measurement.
{"formula": "Ag3Au", "space_group": "I4/mmm", "property": "orbital make-up of the electronic states", "method": {"name": "r²SCAN, with Löwdin's projections of the states", "program": "our DFT code", "known_error": "In our tests on 61 crystals, our DFT code and VASP agreed within 0.05 eV on a centre and 1 point on a share nine times in ten, but another choice of orbitals often changes a share by 10 to 60% of itself, and typically moves a centre by 0.1 eV, or by 0.3 for an early metal's d and 0.7 for a metal's p."}, "notes": ["Our DFT code projects the states on free atoms' orbitals, made orthogonal by Löwdin's method, and our own script averages over energy, so counts and shares are approximate.", "A shell's centre is the mean energy of the middle 80% of its filled states, over all its element's atoms, and its marks are the means around their 10% and 90% points. Its count includes its share of the bonds, so a formally empty shell has one too.", "Energies are from the Fermi level, and states are counted down to −12 eV. A shell may have gaps between its marks, so its centre is a mean and needn't be a level. Weight in a distant band can pull a mark far out, and the centre too.", "Densities of states are of both spins, and are converged to about 5%, except beside narrow peaks and in dips. Those at the Fermi level are averaged over about 0.1 eV, so beside a steep edge they take in its tail.", "These states are calculated without spin–orbit coupling, which would split Au 5d."], "caution": "Some of these results are doubtful; see the notes after them.", "structure": {"cell": {"a": 4.107, "c": 8.222}, "sites": [["Ag", "2a", 0, 0, 0], ["Ag", "4d", 0, 0.5, 0.25], ["Au", "2b", 0, 0, 0.5]], "relaxed_in": "r²SCAN", "starting_structure": "a calculated one from the Alexandria database"}, "values": {"filled_shells": {"Ag 4d": {"electrons_per_atom": 9.9, "centre_eV": -4.7, "lower_mark_eV": -6.2, "upper_mark_eV": -3.2}, "Au 5d": {"electrons_per_atom": 9.8, "centre_eV": -4.33, "lower_mark_eV": -6.2, "upper_mark_eV": -2.9}}, "states_at_the_fermi_level_per_eV_per_atom": 0.25, "mean_states_per_eV_per_atom_in_ranges_from_the_fermi_level": {"−1.5 to 0 eV": 0.23, "−0.3 to 0 eV": 0.25, "0 to 0.3 eV": 0.26, "0 to 1.5 eV": 0.25}, "shares_at_the_fermi_level_percent": {"Ag 4d": 12, "Au 5d": 6, "the rest": 82}, "states_at_the_fermi_level_per_eV_per_atom_of_its_element": {"Ag 4d": 0.04, "Au 5d": 0.061}}, "ground_state": {"method": "r²SCAN", "program": "our DFT code", "energy_above_hull_meV_per_atom": 0, "magnetic_order": "none"}, "notes_on_the_results": {"notes": ["Within 1.5 eV of the Fermi level the density of states, per eV and atom and averaged over about 0.1 eV, is highest (0.26) at +0.25 eV. Within 1.5 eV of the Fermi level it is lowest (0.22) at the lower end of that range.", "The rest of the states lies in shells that aren't named, such as most elements' outer s, or in no orbital, as between the atoms. At the Fermi level it is so large that the named shells are a poor description. Most metals' empty p shells aren't projected on, so their neighbours' counts and shares take in part of that weight."]}, "run_times": {"this_property": ["Our DFT code, r²SCAN single point with density of states (4 atoms, 10×10×10 k-mesh, 18×18×18 k-mesh for the density of states): 14 s on 4 vCPUs (AMD EPYC)."]}}